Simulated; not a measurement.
{"formula": "MgNb4O10", "space_group": "P1", "property": "piezoelectric response", "method": {"name": "r²SCAN, from the Berry phases and stresses of strained cells, the Born charges and the vibrations at Γ, at 0 K", "program": "dft", "known_error": "In our tests of r²SCAN on three crystals like wurtzite, d₃₃ was 2 to 20% from the measured one, and a soft crystal's coefficients, or those whose electrons' and atoms' parts largely cancel, can be much further off."}, "notes": ["The coefficients are the independent ones of one domain, in Voigt's notation, with x along a and y in the plane of a and b. e is for a held strain, and d for a free crystal. Both change sign in the inverted crystal."], "caution": "The crystal's structure or ground state is in some doubt; see the notes after the results.", "values": {"largest_longitudinal_e_C_per_m2": 0.86, "largest_longitudinal_d_pC_per_N": 4.1, "largest_shear_d_pC_per_N": 10.8, "size_of_hydrostatic_d_pC_per_N": 3.3, "largest_longitudinal_g_mV_m_per_N": 20.9, "largest_thickness_coupling_k2_percent": 1.1, "largest_shear_thickness_coupling_k2_percent": 2.0, "largest_clamped_film_e31f_C_per_m2": 0.96, "largest_harvesting_figure_GPa": 5.0, "e_C_per_m2": {"e11": -0.4, "e12": -0.09, "e13": 0.1, "e14": -0.35, "e15": 0.24, "e16": -0.53, "e21": -0.28, "e22": -0.39, "e23": -0.66, "e24": 0.22, "e25": -0.09, "e26": -0.01, "e31": 0.07, "e32": 0.12, "e33": -0.46, "e34": 0.07, "e35": 0.31, "e36": 0.26}, "d_pC_per_N": {"d11": -2.0, "d12": -0.6, "d13": 2.6, "d14": -3.8, "d15": 3.9, "d16": -6.2, "d21": 0.2, "d22": -0.5, "d23": -2.8, "d24": 3.1, "d25": -1.4, "d26": 0.6, "d31": 1.1, "d32": 1.2, "d33": -3.2, "d34": 0.8, "d35": 3.2, "d36": 3.2}}, "structure": {"cell": {"a": 5.039, "b": 5.611, "c": 6.912, "alpha": 76.69, "beta": 69.39, "gamma": 89.98}, "sites": [["Mg", "1a", 0, 0, 0], ["Nb", "1a", 0.1622, 0.4451, 0.622], ["Nb", "1a", 0.3569, 0.8457, 0.2815], ["Nb", "1a", 0.6344, 0.9206, 0.6842], ["Nb", "1a", 0.8945, 0.3805, 0.2152], ["O", "1a", 0.0092, 0.7988, 0.5482], ["O", "1a", 0.1009, 0.6856, 0.152], ["O", "1a", 0.1836, 0.1492, 0.1722], ["O", "1a", 0.3173, 0.1258, 0.7225], ["O", "1a", 0.4191, 0.6434, 0.7139], ["O", "1a", 0.5061, 0.4953, 0.3418], ["O", "1a", 0.6364, 0.0183, 0.3372], ["O", "1a", 0.6566, 0.893, 0.9549], ["O", "1a", 0.8968, 0.2857, 0.5336], ["O", "1a", 0.8963, 0.3755, 0.9439]], "relaxed_in": "r²SCAN", "starting_structure": "a calculated one from the Materials Project"}, "ground_state": {"method": "r²SCAN", "program": "dft", "energy_above_hull_meV_per_atom": 73, "magnetic_order": "none"}, "notes_on_the_results": {"notes": ["Elastic constants, with the atoms free and no field: C₁₁ = 275, C₁₂ = 123, C₁₃ = 115, C₂₂ = 278, C₂₃ = 99.3, C₃₃ = 243, C₄₄ = 75.4, C₅₅ = 78.9 and C₆₆ = 102 GPa, among others.", "The longitudinal e is largest in size along (x, y, z) = (0.83, 0.55, −0.11), at −0.86 C/m². Of that, −0.03 comes from the electrons with the atoms held, and −0.83 from the atoms' shifts, to which the vibration at 254 cm⁻¹ (65% O and 32% Nb, by kinetic energy) gives −0.85.", "A plate's most nearly longitudinal thickness vibration has a coupling k² of up to 1.1%, with the plate's normal along (x, y, z) = (0.82, 0.53, −0.20). Along it, the static permittivity with the cell held is 27.0, and the stiffness against stretching is 279 GPa. A shear thickness vibration's k² is up to 2.0%, with the normal along (x, y, z) = (−0.67, −0.27, 0.69). Its motion is along (x, y, z) = (0.55, 0.43, 0.72), with an e of 0.49 C/m² in size and a stiffness at zero field of 64.8 GPa. The static permittivity along that normal is 20.8.", "In a film that its substrate holds in the plane, the transverse coefficient e₃₁,f, which is the charge on its faces for a stretch in the plane, is up to 0.96 C/m² in size, with the film's normal along (x, y, z) = (−0.44, 0.05, 0.89). With that normal, e₃₁,f is +0.96 C/m² for a stretch along (x, y, z) = (0.67, 0.68, 0.30), against −0.25 for one across that. Of the +0.96, +0.13 comes from the electrons with the atoms held, and +0.83 from the atoms' shifts. The harvesting figure e₃₁,f²/ε is up to 5.0 GPa, with the normal along (x, y, z) = (−0.42, 0.00, 0.91), where the film's relative permittivity is 20.6.", "In size, the largest longitudinal d is 4.1 pC/N, along (x, y, z) = (−0.24, 0.08, 0.97). The largest voltage coefficient g of a plate with electrodes on its faces, which is d over the free crystal's permittivity, both along its normal, is 20.9 mV m/N, along (x, y, z) = (−0.27, 0.00, 0.96). The largest shear coefficient of any cut is 10.8 pC/N in size, with the field along (x, y, z) = (−0.72, 0.50, 0.48), and the shear in the plane normal to the field. The hydrostatic coefficient, which is the polarisation that an equal pressure on all sides gives, is 3.3 pC/N in size.", "The remaining notes are on the crystal's structure and ground state.", "Learned potentials relaxed some other structures of this formula and put them higher, and DFT didn't calculate them, so one may still be lower.", "At its size, the gap in r²SCAN is typically 20 to 40% too narrow, by our tests, and can be under half the real one."]}, "run_times": {"this_property": ["r²SCAN DFPT Γ-point phonons, permittivity and Born charges with their ground state (15 atoms, 240 k-points, further k-points of its own for the field's response): 3.5 min on 16 vCPUs (AMD EPYC).", "r²SCAN single point with Berry-phase polarisation, 13 runs (15 atoms, 504 k-points): 28 to 71 s each on 16 vCPUs (AMD EPYC), summing to 8.2 min.", "Together these used 3.1 vCPU-hours."]}}